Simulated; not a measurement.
{"formula": "PdRhSe4", "space_group": "P2/m", "property": "optical response and colour of a metal", "method": {"name": "r²SCAN+rVV10", "program": "dft", "known_error": "In our tests on 21 metals, its reflectance near 633 nm missed the measured one by 4 percentage points in the median, but by 19 to 28 in copper, TiN and AuAl₂, and in an earlier test by 38 in VN."}, "notes": ["The spectrum is that of independent particles, without local fields or spin–orbit coupling. The free electrons' damping isn't calculated, but taken as 0.1 eV. The transitions between bands are smeared by 0.1 eV, and their lifetimes, which would smooth peaks and dips, are left out.", "A reflectance is a flat surface's at normal incidence, and the colour is that of its mirror reflection in daylight. They and ε are means over polarisations. The film is free-standing and has that mean ε, and the sunlight is AM1.5G. The sphere is far smaller than the wavelength, and a value for a range is a mean over photon energy.", "Local fields would change ε most for light polarised perpendicular to its layers.", "The lowest plasmon is taken as the first energy at which ε₁ rises through zero with an ε₂ under 2, or under 5 if that zero is sharp. The strongest peak of energy loss can lie far higher."], "values": {"unscreened_plasma_energy_of_free_electrons_eV": 3.93, "least_unscreened_plasma_energy_over_polarisations_eV": 3.15, "polarisation_of_plasmon_and_onset": "in the direction in which the crystal conducts best", "lowest_plasmon_eV": 6.1, "interband_onset_eV": null, "reflectance_percent": {"450 nm": 54, "550 nm": 58, "633 nm": 58, "650 nm": 57}, "permittivity_at_633_nm": {"ε1": 0.0, "ε2": 25}, "interband_ε2": {"0.5 eV": 27, "0.75 eV": 38, "1 eV": 44, "1.25 eV": 30, "1.5 eV": 24, "2 eV": 25, "3 eV": 14, "5 eV": 4.3}, "colour_CIELAB": {"L*": 81, "a*": -1, "b*": 3, "C*": 3}, "sunlight_absorbed_by_an_opaque_piece_percent": 41, "daylight_through_a_10_nm_film_percent": 20, "width_of_hyperbolic_range_eV": 0.0, "absorption_of_a_small_sphere_in_water_um2_per_um3": {"400 to 700 nm": 14, "700 to 1350 nm": 4.5}, "mean_interband_ε2_from_800_to_2500_nm": 34}, "structure": {"cell": {"a": 4.957, "b": 3.708, "c": 6.421, "beta": 91.68}, "sites": [["Pd", "1a", 0, 0, 0], ["Rh", "1f", 0, 0.5, 0.5], ["Se", "2m", 0.2636, 0, 0.3497], ["Se", "2n", 0.2555, 0.5, 0.835]], "relaxed_in": "r²SCAN+rVV10", "starting_structure": "a calculated one from the Alexandria database"}, "ground_state": {"method": "r²SCAN+rVV10", "program": "dft", "energy_above_hull_meV_per_atom": 18, "magnetic_order": "none"}, "notes_on_the_results": {"notes": ["The free electrons' plasma energy is 3.93 eV (4.5 at 21° from c, 4.0 along b and 3.2 at 20° from a). The plasmon is given for light polarised in the direction in which the crystal conducts best. That polarisation's ε₁ first rises through zero at 0.58 eV, but with an ε₂ of 55 that is too damped to count as a plasmon. The lowest zero that is sharp, or has little loss, is the plasmon at 6.10 eV.", "Up to 8 eV, the mean ε₂ of the transitions between bands has a local peak of 46 at 0.9 eV. For light polarised in the direction in which the crystal conducts best, the ε₂ of the transitions between bands is already over 1 at 0.3 eV, the lowest energy that is looked at, so no onset is given. A clear window, in which it stays under 1 just above the plasmon, is looked for only where the plasmon lies under 5 eV.", "At 633 nm, by axis, ε is −5.4 + 24i perpendicular to the ab plane, −0.69 + 28i along b and 6.1 + 24i along a. Depending on the polarisation, the reflectance runs from 53 to 61%, a contrast of 7 points by the unrounded values.", "The absorption of a small sphere of it in water has no strong, clear peak between 0.5 and 5 eV, but rises to 134 μm² per μm³ by 5 eV. The sphere's plasmon needs ε₁ near −3.5 and a small ε₂.", "From 0.86 eV to 2.23 eV, ε₁ is negative for one polarisation and positive for another, and that is the widest of several such stretches. But to count as hyperbolic it has to be larger in size than ε₂ in both, and no such range is 0.05 eV wide. Within that stretch it comes nearest at 1.43 eV, where ε is −14 + 29i at 15° from c and 9.7 + 19i at 14° from a."]}, "run_times": {"this_property": ["r²SCAN+rVV10 single point with independent-particle optics (6 atoms, 480 k-points, 240-point k-mesh for the optics, 95 bands, k·p interpolation between the k-points): 99 s on 4 vCPUs (AMD EPYC)."]}}